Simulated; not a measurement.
{"title": "Diffusion of K through Ta₂AlC, by Al vacancies", "series": ["Guests in Ta₂AlC, on the Al site", "K in conducting carbides, on a metal's site"], "method": "Plane-wave PAW DFT in our DFT code, in a neutral periodic cell of the ideal crystal, of fixed size, at 0 K, with no zero-point energy or spin–orbit coupling. The learned potential PET-OMat-S 1.0 proposed starting structures, and gives none of the values. r²SCAN relaxed them with quicker settings: a 2×2×2 k-mesh, a smearing of 0.2 eV, coarser grids, larger cores for a host's late metals, and plane waves that fade out around 390 eV. r²SCAN's energies are single points at those structures, on a 6×6×5 mesh (interpolated from a coarser one) with that cutoff at 390 eV and a search for lower electronic and magnetic states, and are extrapolated from a smearing of 0.1 eV to none. PBEsol, RPBE and optB86b-vdW gave single points on the coarse mesh, with spin only where r²SCAN has moments and with those structures stretched to each one's own lattice, and take r²SCAN's correction for the mesh. Tantalum has 13 valence electrons.", "search": "The potential found 8 forms and tried 56 paths between them. r²SCAN then made 7 relaxations, screened the saddles that could matter by single points, and made 3 climbing-image elastic bands, from bent starts. No saddle's vibrations were calculated. The search allows one vacancy, within 6.1 Å of the guest, and at most one host atom on a wrong site, so it leaves out clusters of vacancies. This is diffusion through the perfect lattice, while in a real film grain boundaries are often much faster.", "definitions": "The migration barrier is the highest saddle of the lowest path found on which the guest can travel without end, over the defect's lowest form. The pair has to travel as a whole, so the vacancy must also get round the guest, or leave it and come back. A binding energy is positive where the two attract. The activation energies are the highest saddle over the lone guest on its site, with and without the cost of making the vacancy, and hold at low temperature while few guests are paired. But where a vacancy costs less than the binding energy, most guests on these sites are paired in equilibrium, so the one with equilibrium vacancies counts from the pair, and equals the migration barrier. Clusters aren't allowed for. A guest that prefers another sort of site has to pay that difference too. A removed host atom joins its own pure element (body-centred cubic Ta; face-centred cubic Al; diamond), so energies for different sites aren't for one equilibrium. A relaxation volume is by how much the defect would swell the crystal at a fixed shape (which the bulk modulus also assumes), and directions are on the conventional cell's three axes.", "known_errors": "Against measurements, the main method's activation energies with equilibrium vacancies, taken at a pure element's chemical potential or midway between the two and not at these records' narrower limits, were 51% off on average (2.25 eV, and at worst 101% too high, for Mo in MoSi₂) for 10 cases in TiC, ZrC, NbC, NiAl, MoSi₂, TiSi₂, CoSi₂ and TiN, and 9 were too high. That misses our mark for the values. The other functionals erred alike. The cell's size and the search's limits explain a part. The rest, which wasn't tested, is probably that real samples are off stoichiometry, and diffuse by clusters of defects or along boundaries. So diffusion in a real film may be many decades faster. The barrier wasn't checked apart from the other terms. In tests, a final mesh 1.6 times as dense moved 9 barriers by 0.01 eV on average (0.4% of their size, and 0.03 eV at most), and 21 vacancies' formation energies by 0.03 eV on average (1.4% of their size, and 0.13 eV at most). Cells of twice the size moved 14 barriers by 0.09 eV on average (3.0% of their size, and 0.39 eV at most), and 12 vacancies' formation energies by 0.07 eV on average (2.3% of their size, and 0.29 eV at most). VASP in our DFT code's place moved 7 barriers by 0.01 eV on average (0.3% of their size, and 0.02 eV at most), and 4 vacancies' formation energies by 0.01 eV on average (0.3% of their size, and 0.02 eV at most). The search can miss a lower path or form. Of 53 routes that a test searched again, twice as hard and with other potentials, 4 ended with a saddle or a resting form over 0.1 eV lower, and 2 with one that much higher, by up to 23% of the barrier. Binding energies are less sure in proportion. The denser mesh moved 7 of them by 0.03 eV on average (9% of their size, and 0.06 eV at most), and the larger cells moved 10 by 0.04 eV (10%, and 0.14 eV at most).", "host": {"name": "Ta₂AlC", "structure": "layered MAX phase", "space_group": "P6_3/mmc (194)", "r²SCAN lattice constants, Å": [3.076, 3.076, 13.93], "r²SCAN bulk modulus, GPa": 205, "supercell": "128 sites, at least 12.3 Å from their images", "formation energy, eV per atom": {"r²SCAN": -0.62, "PBEsol": -0.58, "RPBE": -0.56, "optB86b-vdW": -0.57}}, "values": {"vacancy's formation energy, eV": {"against pure Al": {"r²SCAN": 2.94, "PBEsol": 3.01, "RPBE": 2.71, "optB86b-vdW": 2.92}}, "activation energy with equilibrium vacancies, eV": {"against pure Al": {"r²SCAN": 3.43, "PBEsol": 3.53, "RPBE": 3.2, "optB86b-vdW": 3.43}}, "binding energy of the lowest pair, eV": {"r²SCAN": 0.67, "PBEsol": 0.5, "RPBE": 0.45, "optB86b-vdW": 0.43}, "activation energy at a fixed concentration of vacancies, eV": {"r²SCAN": 0.49, "PBEsol": 0.52, "RPBE": 0.49, "optB86b-vdW": 0.52}, "r²SCAN binding energy of a pair 5.33 Å apart, partly with the quicker settings, eV": -0.05, "the path's highest hop that moves the guest": {"in which": "an atom of Al moves 2.81 Å and the guest moves 1.48 Å", "its top over the lowest pair, eV": {"r²SCAN": 1.16, "PBEsol": 1.02, "RPBE": 0.94, "optB86b-vdW": 0.95}}, "directions": "That barrier is for travel within the (0 0 1) plane or any equivalent. No way in all three dimensions was established. A vacancy that goes further than 6.1 Å from the guest wasn't tried, and might open more directions at that barrier.", "agreement": "r²SCAN, PBEsol, RPBE and optB86b-vdW put the migration barrier from 0.94 to 1.16 eV, a spread of 19% of r²SCAN's value."}, "the lowest form, in r²SCAN": {"form": "The guest lies off the sites, 1.52 Å from the nearest. Empty sites: Al (1.5 Å from the guest), Al (1.6 Å from the guest).", "guest's nearest atoms' distances, Å": {"Ta": [2.53, 2.53], "Al": [2.95, 3.03]}, "guest's moment, μB": 0.0, "relaxation volume, Å³": 11.0, "atoms around the guest (x y z from it, Å)": "Ta 0.52 -0.36 2.45; Ta 0.52 -0.36 -2.45; Al 2.52 -1.52 0.00; Al -2.65 1.47 0.00; Ta -1.05 2.30 -2.27; Ta -1.05 2.30 2.27; Ta -2.57 -0.33 2.27; Ta -2.57 -0.33 -2.27"}, "the highest saddle, in r²SCAN": {"on a hop in which": "an atom of Al moves 2.81 Å and the guest moves 1.48 Å", "guest's nearest atoms' distances, Å": {"Ta": [2.77, 2.77, 3.01, 3.01, 3.11, 3.12], "Al": [3.08, 3.12, 3.23, 3.33, 3.33, 3.42]}, "guest's moment, μB": 0.0, "relaxation volume, Å³": 13.3, "atoms around the guest (x y z from it, Å)": "Ta -1.21 0.84 -2.34; Ta -1.21 0.84 2.34; Ta 0.38 -1.92 2.29; Ta 0.38 -1.92 -2.29; Al -1.18 -2.84 0.00; Ta 1.95 0.81 2.29; Ta 1.95 0.81 -2.29; Al -1.05 2.94 0.00; Al 1.99 2.55 0.00; Al 1.84 -2.77 0.00; Al -3.06 1.32 0.00; Al 3.42 -0.05 0.00"}, "path": {"about": "Energies here are r²SCAN's with the quicker settings, over form A, which is the lowest with the final ones. These hops can be repeated without end, and each round advances the guest by 2.66 Å along [1 2 0] on average.", "forms": {"A": {"energy, eV": 0.0, "form": "The guest lies off the sites, 1.52 Å from the nearest. Empty sites: Al (1.5 Å from the guest), Al (1.6 Å from the guest)."}, "B": {"energy, eV": 0.72, "form": "The guest is on a site of Al, 0.03 Å from its centre. Empty site: Al (5.3 Å from the guest)."}, "C": {"energy, eV": 0.83, "form": "The guest is on a site of Al, 0.03 Å from its centre. Empty site: Al (5.3 Å from the guest)."}}, "hops": [{"from": "A", "to": "B", "in which": "an atom of Al moves 2.81 Å and the guest moves 1.48 Å", "top, eV": 1.13}, {"from": "B", "to": "A", "in which": "an atom of Al moves 2.81 Å and the guest moves 1.48 Å", "top, eV": 1.13}, {"from": "A", "to": "C", "in which": "an atom of Al moves 2.88 Å and the guest moves 1.49 Å", "top, eV": 1.05}, {"from": "C", "to": "A", "in which": "an atom of Al moves 2.88 Å and the guest moves 1.49 Å", "top, eV": 1.05}]}, "run_times": ["r²SCAN relaxation of the perfect supercell, in our DFT code (128 atoms): 80 s on 16 vCPUs (AMD EPYC).", "r²SCAN single points at the full cutoff, on the fine mesh with a search for lower electronic states, and on the coarse mesh, in our DFT code, 2 runs (127 to 128 atoms): 468 to 488 s each on 32 vCPUs (AMD EPYC).", "single points in PBEsol, RPBE, optB86b-vdW, in our DFT code, 2 runs (127 to 128 atoms): 179 to 204 s each on 8 vCPUs (AMD EPYC, Intel Xeon).", "relaxations of a reference crystal or molecule in each functional, in our DFT code, 10 runs (1 to 8 atoms): 4 to 43 s each on 8 vCPUs (AMD EPYC, Intel Xeon).", "a search for forms and paths with the learned potential PET-OMat-S 1.0, which only proposes structures (127 atoms): 417 s on 8 vCPUs (AMD EPYC).", "a stretch of the search for the lowest path, which is many r²SCAN relaxations and elastic bands, in our DFT code (127 atoms): 97 s on one H100.", "r²SCAN single points at the full cutoff, on the fine mesh with a search for lower electronic states, and on the coarse mesh, in our DFT code, 6 runs (127 to 128 atoms): 33 to 43 s each on one H100.", "single points in PBEsol, RPBE, optB86b-vdW, in our DFT code, 2 runs (127 to 128 atoms): 10 to 34 s each on one H100.", "a search for single sites' forms with the learned potential PET-OMat-S 1.0, which only proposes structures, 2 runs (127 to 128 atoms): 89 to 206 s each on 4 vCPUs (AMD EPYC).", "r²SCAN relaxations of one site, in our DFT code, 2 runs (127 to 128 atoms): 131 to 257 s each on 8 vCPUs (AMD EPYC, AMD EPYC 9755)."]}